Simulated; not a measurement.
{"formula": "Ag3TeF8", "space_group": "C222", "property": "magnetic ground state among collinear orders", "method": {"name": "r²SCAN", "program": "dft", "known_error": "On oxides and halides that come out as metals without a U in our tests, it told rightly whether a magnet has a net moment or is an antiferromagnet in 25 of 44, and gave moments to 32 of 38 that have no magnetic order. Its competing phases and elements may have used any of our builds. Put on one zero, their energies agreed within 0.13 meV per atom in nine of ten, but about one magnetic run in fifty ended in another state."}, "notes": ["The moments are spins alone, and a site's is that within a sphere whose radius is about 0.4 of its atom's shortest bond.", "A label such as Ag1 counts that element's sites, in the structure's order.", "The values with spin–orbit coupling rest on a further run, with no atom moved and the spins started along c. All the others leave it out.", "Without a U, r²SCAN can turn an insulating oxide or halide with moments into a metal.", "r²SCAN can give a metal moments that are too large, or that the real one lacks, and can choose the wrong order."], "caution": "Some of these results are doubtful; see the notes after them.", "structure": {"cell": {"a": 5.618, "b": 11.233, "c": 7.08}, "sites": [["Ag", "2a", 0, 0, 0], ["Ag", "4k", 0.25, 0.25, 0.7667], ["Te", "2d", 0, 0, 0.5], ["F", "4g", 0, 0.1876, 0], ["F", "4h", 0, 0.1872, 0.5], ["F", "8l", 0.2429, 0.0212, 0.7173]], "relaxed_in": "r²SCAN", "starting_structure": "a calculated one from the Alexandria database"}, "values": {"magnetic_order": "ferromagnetic", "kind_of_order_is_decided_in_this_method": true, "net_moment_μB_per_formula_unit": 1.0, "magnetisation_T": 0.052, "site_moments_μB": {"Ag1": 0.35, "Ag2": 0.14, "F1": 0.12}, "spin_polarisation_at_fermi_level_percent": -96, "whole_band_gap_of_the_insulating_spin_eV": 3.23, "with_spin_orbit": {"sizes_of_spin_moments_μB": {"Ag": {"from": 0.13, "to": 0.34}}, "net_spin_moment_μB_per_formula_unit": 0.97}, "without_it_on_the_same_k_points": {"sizes_of_spin_moments_μB": {"Ag": {"from": 0.14, "to": 0.34}}, "net_spin_moment_μB_per_formula_unit": 1.0}, "list_of_orders": [{"order": "parallel spins", "energy_meV_per_magnetic_atom": 0}, {"order": "spins opposed in none of the Ag1–Ag1 pairs at 5.62 Å, none at 6.28 Å and all at 7.08 Å", "energy_meV_per_magnetic_atom": 9.4}, {"order": "spins opposed in none of the Ag1–Ag1 pairs at 5.62 Å, half at 6.28 Å and half at 7.08 Å", "energy_meV_per_magnetic_atom": 10.9}, {"order": "spins opposed in none of the Ag1–Ag1 pairs at 5.62 Å, all at 6.28 Å and none at 7.08 Å", "energy_meV_per_magnetic_atom": 14.1}, {"order": "spins opposed in all of the Ag1–Ag1 pairs at 5.62 Å, half at 6.28 Å and none at 7.08 Å", "energy_meV_per_magnetic_atom": 16.4}]}, "ground_state": {"method": "r²SCAN", "program": "dft", "energy_above_hull_meV_per_atom": 160}, "notes_on_the_results": {"notes": ["By their coarse meshes of k-points, the list's energies can be several meV off.", "The polarisation is averaged over about 0.1 eV, and is negative since it favours the minority spin.", "This is the lowest state found from 11 collinear starts. The list's distances and energies, per magnetic atom, are from rougher runs with fewer k-points, on the structure relaxed from parallel spins. With the full k-points, and relaxed only where that promised a gain, the best other state lies 7.9 meV per magnetic atom higher. The list leaves out further states, from +18.7 up. The atoms that count as magnetic here are 1/3 of the Ag.", "The ground state's Fermi level lies about 0.3 eV below a gap of about 2.9 eV, with 1 hole between them for every 12 atoms. It is a half-metal, with its gap in the majority spin."]}}